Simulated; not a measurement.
{"formula": "KCoTiSe3", "space_group": "P2_1/m", "property": "orbital make-up of the electronic states", "method": {"name": "r²SCAN, with Löwdin's projections of the states", "program": "our DFT code", "known_error": "In our tests on 61 crystals, our DFT code and VASP agreed within 0.05 eV on a centre and 1 point on a share nine times in ten, but another choice of orbitals often changes a share by 10 to 60% of itself, and typically moves a centre by 0.1 eV, or by 0.3 for an early metal's d and 0.7 for a metal's p."}, "notes": ["Our DFT code projects the states on free atoms' orbitals, made orthogonal by Löwdin's method, and our own script averages over energy, so counts and shares are approximate.", "A shell's centre is the mean energy of the middle 80% of its filled states, over all its element's atoms, and its marks are the means around their 10% and 90% points. Its count includes its share of the bonds, so a formally empty shell has one too.", "Energies are from the valence-band top, and states are counted down to −12 eV, or −17 for K 3p, Ti 3d and Se 4p. A shell may have gaps between its marks, so its centre is a mean and needn't be a level. Weight in a distant band can pull a mark far out, and the centre too.", "The shares of the highest filled and the lowest empty state are means over any states that are degenerate with them. Those within 0.3 eV can differ, since a flatter band nearby can outweigh that state.", "The rest of the states lies in shells that aren't named, such as most elements' outer s, or in no orbital, as between the atoms. Most metals' empty p shells aren't projected on, so their neighbours' counts and shares take in part of that weight.", "These states are calculated without spin–orbit coupling, which would split Se 4p.", "The remaining notes are on the crystal's structure and ground state.", "r²SCAN's large moments can open a gap in a chalcogenide or pnictide of Fe, Co or Ni that is really a metal, as FeSe is, though a real gap may also be over twice as wide.", "r²SCAN can choose the wrong magnetic order, or give one to a crystal that really has none."], "caution": "The crystal's structure or ground state is in some doubt; see the notes after the results.", "structure": {"cell": {"a": 8.589, "b": 3.728, "c": 9.549, "beta": 113.27}, "sites": [["K", "2e", 0.2358, 0.25, 0.254], ["Co", "2e", 0.0789, 0.25, 0.607], ["Ti", "2e", 0.6923, 0.25, 0.1648], ["Se", "2e", 0.1144, 0.25, 0.8654], ["Se", "2e", 0.5313, 0.25, 0.8628], ["Se", "2e", 0.7717, 0.25, 0.4497]], "relaxed_in": "r²SCAN", "starting_structure": "a calculated one from the Alexandria database"}, "values": {"filled_shells": {"K 3p": {"electrons_per_atom": 6.0, "centre_eV": -14.61, "lower_mark_eV": -14.8, "upper_mark_eV": -14.3}, "Co 3d": {"electrons_per_atom": 7.7, "centre_eV": -2.42, "lower_mark_eV": -4.5, "upper_mark_eV": -0.7}, "Ti 3d": {"electrons_per_atom": 2.7, "centre_eV": -2.69, "lower_mark_eV": null, "upper_mark_eV": -0.6}, "Se 4p": {"electrons_per_atom": 4.8, "centre_eV": -3.29, "lower_mark_eV": -5.1, "upper_mark_eV": -1.3}}, "shares_within_0.3_eV_of_the_valence_band_top_percent": {"Co 3d": 38, "Se 4p": 35, "Ti 3d": 24, "the rest": 4}, "shares_within_0.3_eV_of_the_conduction_band_bottom_percent": {"Ti 3d": 74, "Co 3d": 11, "Se 4p": 10, "the rest": 6}, "shares_of_the_highest_filled_state_percent": {"Se 4p": 43, "Ti 3d": 30, "Co 3d": 24, "the rest": 3}, "shares_of_the_lowest_empty_state_percent": {"Ti 3d": 77, "Co 3d": 8, "Se 4p": 7, "the rest": 8}}, "ground_state": {"method": "r²SCAN", "program": "our DFT code", "energy_above_hull_meV_per_atom": 0, "magnetic_order": "antiferromagnetic"}, "notes_on_the_results": {"notes": ["Part of Ti 3d lies far down, among the s bands, which pull its lower mark down to −6.6 eV, so that isn't given as a value.", "The highest energy at which K 3p holds most of the states is −14.40 eV, with no empty range between that and the next filled states.", "The remaining notes are on the crystal's structure and ground state.", "Against the structure on which the magnetic orders were first compared, the lowest one's relaxation strains the crystal by up to 1.1% and shifts atoms by up to 0.12 Å."]}, "run_times": {"this_property": ["Our DFT code, r²SCAN single point with density of states (12 atoms, 128 k-points, 735-point k-mesh for the density of states, spin-polarised): 3.2 min on 16 vCPUs (Intel Xeon)."]}}